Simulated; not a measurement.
{"formula": "MgZrO3", "space_group": "R-3", "property": "Seebeck coefficient against doping and temperature", "of": {"carriers": "holes"}, "method": {"name": "Boltzmann equation at a constant relaxation time, on HSE06's bands with spin–orbit coupling, as our own script fitted them to its levels and r²SCAN's", "program": "The DFT code and BoltzTraP2 26.3.1", "known_error": "In our only tests with gaps over 1 eV in r²SCAN, on three oxides and TiCoSb, whose gaps reach 2.2 eV, it fell short of all 14 measured coefficients, typically by a third."}, "notes": ["BoltzTraP2 interpolated the bands from 299 k-points that symmetry leaves distinct, and misses further points near the edges by about 2 meV.", "Each mass is that of one parabolic band with as many holes and the same conductivity or Seebeck coefficient.", "The values without an axis are for grains of all orientations side by side.", "While one sign of carrier conducts, the coefficient depends on how the relaxation time changes with energy, and not on its length. The second set of values has scattering in proportion to the density of states, which in doped crystals missed measurements by more, nearly always falling short, and sometimes had the wrong sign.", "Doping only moves the Fermi level in the static crystal's bands, which is crude at 10²¹ per cm³. Phonon drag and polarons are left out, and whether the crystal can be so doped or so heated isn't calculated.", "The remaining notes are on the crystal's structure and ground state.", "The gap in r²SCAN is typically 20 to 30% too narrow, by our tests."], "caution": "Some of these results are doubtful; see the notes after them.", "values": {"net_doping_per_cm3": [1e+18, 1e+19, 1e+20, 1e+21], "seebeck_coefficient_microvolt_per_K": {"300 K": [820, 622, 423, 224], "600 K": [869, 670, 472, 273], "900 K": [902, 704, 506, 307]}, "seebeck_coefficient_with_scattering_by_density_of_states_microvolt_per_K": {"300 K": [794, 595, 397, 202], "600 K": [858, 659, 461, 263], "900 K": [896, 698, 500, 302]}, "seebeck_coefficient_by_axis_microvolt_per_K": {"a": {"300 K": [821, 623, 424, 225], "600 K": [868, 670, 472, 273], "900 K": [903, 705, 506, 308]}, "c": {"300 K": [819, 621, 422, 223], "600 K": [869, 670, 472, 273], "900 K": [902, 703, 505, 306]}}, "conductivity_over_relaxation_time_1e18_per_ohm_m_s": {"300 K": [0.0076, 0.076, 0.76, 7.3], "600 K": [0.005, 0.05, 0.5, 4.8], "900 K": [0.0037, 0.037, 0.37, 3.6]}, "conductivity_over_relaxation_time_by_axis_1e18_per_ohm_m_s": {"a": {"300 K": [0.0072, 0.072, 0.72, 6.9], "600 K": [0.0047, 0.047, 0.47, 4.5], "900 K": [0.0035, 0.035, 0.35, 3.4]}, "c": {"300 K": [0.0085, 0.084, 0.84, 8.0], "600 K": [0.0055, 0.055, 0.55, 5.3], "900 K": [0.0041, 0.041, 0.41, 4.0]}}, "fermi_level_below_the_valence_band_top_eV": {"300 K": [-0.2, -0.14, -0.08, -0.01], "600 K": [-0.44, -0.32, -0.2, -0.08], "900 K": [-0.7, -0.52, -0.34, -0.16]}, "conductivity_mass_in_electron_masses": {"300 K": [3.7, 3.7, 3.7, 3.9], "600 K": [5.6, 5.6, 5.7, 5.9], "900 K": [7.5, 7.5, 7.6, 7.8]}, "seebeck_mass_in_electron_masses": {"300 K": [13, 13, 12, 12], "600 K": [9.1, 9.1, 9.1, 8.8], "900 K": [7.9, 7.9, 7.9, 7.8]}, "highest_power_factor_over_relaxation_time_1e10_W_per_m_K2_s": {"300 K": 36, "600 K": 36, "900 K": 34}, "doping_at_that_power_factor_per_cm3": {"300 K": 1e+21, "600 K": 1e+21, "900 K": 1e+21}, "seebeck_coefficient_at_that_power_factor_microvolt_per_K": {"300 K": 224, "600 K": 273, "900 K": 307}, "gap_of_these_bands_eV": 6.22}, "structure": {"cell": {"a": 5.335, "c": 14.124}, "sites": [["Mg", "6c", 0, 0, 0.1456], ["Zr", "6c", 0, 0, 0.3588], ["O", "18f", 0.0034, 0.3013, 0.251]], "relaxed_in": "r²SCAN", "starting_structure": "a calculated one from the Alexandria database"}, "ground_state": {"method": "r²SCAN", "program": "dft", "energy_above_hull_meV_per_atom": 70, "magnetic_order": "none"}, "notes_on_the_results": {"notes": ["The bands are r²SCAN's, corrected by a fit to HSE06's own levels at 46 k-points. Near the edges the fit misses a point that is left out of it by about 5 meV, on average.", "The bands have a gap of 6.22 eV, against a gap of 5.11 eV in r²SCAN with spin–orbit coupling.", "Within 0.3 eV of their top, the valence bands have maxima at a point near k = (0.35, −0.23, 0.79) (6 valleys), at Γ (one valley, 0.09 eV lower), at Γ (one valley, 0.14 eV lower), at a point near k = (0.05, 0.26, 0.21) (6 valleys, 0.21 eV lower) and further off at other points. Here k is in the reciprocal axes of the conventional cell. Valleys with a barrier of under 15 meV between them count as one.", "The highest power factor is sought among the dopings of 10¹⁷ to 10²¹ per cm³ that give the coefficient the carriers' own sign, and leave the Fermi level within 0.5 eV of the gap. At 300, 600 and 900 K it is still rising at one of those limits.", "The remaining notes are on the crystal's structure and ground state.", "Another structure of this formula, one from Alexandria in space group R3c, lies 23 meV per atom below the crystal."]}, "run_times": {"this_property": ["r²SCAN+SOC single point with band energies, 5 runs (10 atoms, 98 k-points): from 7 s (bands at 10 k-points) to 19 s (bands at 134 k-points) on 16 vCPUs (AMD EPYC), summing to 55 s.", "Gaussian-process model of a hybrid's correction to the bands, 3 runs: 2 to 3 s each on 4 vCPUs (Intel Xeon), summing to 7 s.", "HSE06+SOC single point with band energies, 2 runs (10 atoms, 50 k-points, light settings): 58 s (bands at 16 k-points) and 68 s (bands at 20 k-points) on 16 vCPUs (AMD EPYC).", "BoltzTraP2, band interpolation and Boltzmann transport (10 atoms, 11 bands, 299 irreducible k-points): 8 s on 4 vCPUs (Intel Xeon).", "BoltzTraP2, band interpolation and search for valleys (10 atoms, 11 bands, 299 irreducible k-points): 2 s on 4 vCPUs (Intel Xeon).", "Together these used 49 vCPU-minutes."]}}